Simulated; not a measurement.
{"formula": "Pd2PtAgAu4", "space_group": "P4/mmm", "property": "orbital make-up of the electronic states", "method": {"name": "r²SCAN, with Löwdin's projections of the states", "program": "our DFT code", "known_error": "In our tests on 61 crystals, our DFT code and VASP agreed within 0.05 eV on a centre and 1 point on a share nine times in ten, but another choice of orbitals often changes a share by 10 to 60% of itself, and typically moves a centre by 0.1 eV, or by 0.3 for an early metal's d and 0.7 for a metal's p."}, "notes": ["Our DFT code projects the states on free atoms' orbitals, made orthogonal by Löwdin's method, and our own script averages over energy, so counts and shares are approximate.", "A shell's centre is the mean energy of the middle 80% of its filled states, over all its element's atoms, and its marks are the means around their 10% and 90% points. Its count includes its share of the bonds, so a formally empty shell has one too.", "Energies are from the Fermi level, and states are counted down to −12 eV. A shell may have gaps between its marks, so its centre is a mean and needn't be a level. Weight in a distant band can pull a mark far out, and the centre too.", "Densities of states are of both spins, and are converged to about 5%, except beside narrow peaks and in dips. Those at the Fermi level are averaged over about 0.1 eV, so beside a steep edge they take in its tail.", "The rest of the states lies in shells that aren't named, such as most elements' outer s, or in no orbital, as between the atoms. Most metals' empty p shells aren't projected on, so their neighbours' counts and shares take in part of that weight.", "These states are calculated without spin–orbit coupling, which would split Au 5d and Pt 5d."], "values": {"filled_shells": {"Pd 4d": {"electrons_per_atom": 9.4, "centre_eV": -2.11, "lower_mark_eV": -4.9, "upper_mark_eV": -0.7}, "Pt 5d": {"electrons_per_atom": 9.2, "centre_eV": -2.31, "lower_mark_eV": -5.3, "upper_mark_eV": -0.6}, "Ag 4d": {"electrons_per_atom": 9.9, "centre_eV": -4.3, "lower_mark_eV": -5.9, "upper_mark_eV": -2.3}, "Au 5d": {"electrons_per_atom": 9.7, "centre_eV": -4.12, "lower_mark_eV": -5.9, "upper_mark_eV": -1.6}}, "states_at_the_fermi_level_per_eV_per_atom": 0.38, "mean_states_per_eV_per_atom_in_ranges_from_the_fermi_level": {"−1.5 to 0 eV": 1.35, "−0.3 to 0 eV": 0.49, "0 to 0.3 eV": 0.36, "0 to 1.5 eV": 0.27}, "shares_at_the_fermi_level_percent": {"Pd 4d": 29, "Pt 5d": 19, "Au 5d": 16, "Ag 4d": 2, "the rest": 35}, "states_at_the_fermi_level_per_eV_per_atom_of_its_element": {"Pd 4d": 0.43, "Pt 5d": 0.56, "Ag 4d": 0.053, "Au 5d": 0.12}}, "structure": {"cell": {"a": 4.041, "c": 8.064}, "sites": [["Pd", "1a", 0, 0, 0], ["Pd", "1d", 0.5, 0.5, 0.5], ["Pt", "1b", 0, 0, 0.5], ["Ag", "1c", 0.5, 0.5, 0], ["Au", "4i", 0, 0.5, 0.2524]], "relaxed_in": "r²SCAN", "starting_structure": "a calculated one from the Alexandria database"}, "ground_state": {"method": "r²SCAN", "program": "our DFT code", "energy_above_hull_meV_per_atom": 30, "magnetic_order": "none"}, "notes_on_the_results": {"notes": ["Within 1.5 eV of the Fermi level the density of states, per eV and atom and averaged over about 0.1 eV, is highest (1.99) at −0.90 eV. Within 1.5 eV of the Fermi level it is lowest (0.17) at +1.15 eV."]}, "run_times": {"this_property": ["Our DFT code, r²SCAN single point with density of states (8 atoms, 405 k-points, 2,048-point k-mesh for the density of states): 45 s on 4 vCPUs (AMD EPYC)."]}}